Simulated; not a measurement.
{"formula": "V5Ru6Ga", "space_group": "Cmmm", "property": "magnetic ordering temperature, exchange couplings and magnons", "method": {"name": "r²SCAN linear response, with a classical Monte Carlo", "program": "The DFT code and UppASD 6.0.2"}, "notes": ["The spins are turned slightly, with all the electrons free to relax, and the energy is mapped on E = −Σ J e·e over pairs of unit vectors, so a positive J favours parallel spins.", "The Curie–Weiss temperature is much rougher than an ordering temperature, and can have the wrong sign where couplings compete.", "A coupling's neighbours are the number of such pairs that an atom of its first site has, on average.", "An element's sites are numbered as they come in the structure.", "The remaining notes are on the crystal's structure and ground state.", "r²SCAN can give a metal moments that are too large, or that the real one lacks, and can choose the wrong order."], "caution": "Some of these results are doubtful; see the notes after them.", "structure": {"cell": {"a": 4.213, "b": 12.733, "c": 5.988}, "sites": [["V", "2a", 0, 0, 0], ["V", "4i", 0, 0.3294, 0], ["V", "4j", 0, 0.3351, 0.5], ["Ru", "4l", 0, 0.5, 0.2483], ["Ru", "8n", 0, 0.166, 0.2527], ["Ga", "2d", 0, 0, 0.5]], "relaxed_in": "r²SCAN", "starting_structure": "a calculated one from the Alexandria database"}, "values": {"curie_temperature_K": 240, "mean_field_temperature_K": 334, "curie_weiss_temperature_K": 322, "model_keeps_the_order": true, "magnon_bandwidth_meV": 515, "spin_wave_stiffness_meV_Å2": 994, "exchange_stiffness_pJ_per_m": 7.4, "mean_spins_with_what_they_induce_μB": {"V1": 0.26, "V2": 0.99, "V3": 0.38}, "chief_couplings": [{"pair": "V2–V2", "distance_Å": 2.92, "neighbours": 2, "J_meV": 32.3}, {"pair": "V2–V2", "distance_Å": 4.21, "neighbours": 2, "J_meV": -4.7}, {"pair": "V2–V2", "distance_Å": 4.34, "neighbours": 1, "J_meV": -2.8}, {"pair": "V2–V3", "distance_Å": 2.99, "neighbours": 2, "J_meV": 12.1}, {"pair": "V2–V3", "distance_Å": 4.22, "neighbours": 4, "J_meV": -1.1}, {"pair": "V2–V3", "distance_Å": 5.17, "neighbours": 4, "J_meV": 3.0}, {"pair": "V3–V3", "distance_Å": 3.02, "neighbours": 2, "J_meV": 3.3}, {"pair": "V1–V2", "distance_Å": 3.03, "neighbours": 4, "J_meV": 7.8}, {"pair": "V1–V2", "distance_Å": 4.19, "neighbours": 2, "J_meV": 0.21}]}, "ground_state": {"method": "r²SCAN", "program": "dft", "energy_above_hull_meV_per_atom": 15, "magnetic_order": "ferromagnetic"}, "notes_on_the_results": {"notes": ["In this calculation it is a metal.", "All of one atom's couplings add up to: V1 +36.2, V2 +116, V3 +52.6 meV. The model fades them out between 12 and 24 Å, and each sum is of the faded ones, though the chief couplings are given whole.", "In the model this order is stable against every small turn, so no spiral, canting or other order lies lower.", "Moments this small change their size as they turn, which the model leaves out, so the temperatures may be wrong by a factor of two or more. Couplings that oppose this order cancel 32% of those that favour it. The Monte Carlo's figure is sensitive to errors in that share.", "The magnons are from linear spin-wave theory without anisotropy. Their stiffness is the geometric mean of three principal values that run from 700 to 1300 meV Å². The higher magnons would be broadened by the electrons' spin flips. The model holds these small moments at a fixed size, so its magnons may be far off.", "The response is on a k-mesh of 576 points, with a smearing of 0.1 eV.", "A metal's distant couplings converge slowly. In our test on 142 metals of up to 16 atoms, by the force theorem, a k-mesh 1.5 times as fine, with the couplings faded out by 36 Å, changed the mean-field temperature by a median 1%. It changed those stiffnesses and magnon speeds that we would give as values by a median 3%, and one in ten by over 14%, and it reversed the order's stability against small turns in 9 of the metals."]}, "run_times": {"this_property": ["r²SCAN single point (12 atoms, 120 k-points, spin-polarised, light settings): 13 s on 4 vCPUs (AMD EPYC).", "r²SCAN single point with exchange couplings (12 atoms, 576 k-points, spin-polarised): 4.4 min on 16 vCPUs (Intel Xeon).", "UppASD, classical Heisenberg Monte Carlo temperature scan with the model's ground state and spin waves (5 spins and 4,388 couplings per cell, supercells of some thousands of spins): 5.5 min on 4 vCPUs (AMD EPYC).", "Together these used 93 vCPU-minutes."]}}